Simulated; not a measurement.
{"formula": "CaGa2O4", "space_group": "P2_1/c", "property": "point defect", "of": {"defect": "interstitial O"}, "method": {"name": "HSE06 supercell at one k-point, with the atoms held where r²SCAN left them after a search in PBEsol, and corrected for its size", "program": "VASP 6.6.1, with our DFT code for the band gap and the permittivities, and pydefect 0.10.1 for the correction", "known_error": "This sort of defect wasn't checked systematically, but donors' levels deeper than 0.1 eV were 0.3 eV from measured ones on average, and anion vacancies' 0.5 eV."}, "notes": ["Charges from +2 to −2 were calculated, in a supercell of 112 atoms whose images lie 11.9 Å apart. There, at one mean-value k-point, away from Γ, VASP relaxed 16 defect structures with PBEsol, and then, with r²SCAN, the best at each charge that the defect held. A relaxation stops, often at its first step in the second functional, once it is predicted to gain under 4 meV more in the first or 8 meV in the second, and that gain is counted. One that runs out of steps may have up to 50 meV left. The size correction (after Kumagai and Oba) uses a static permittivity of 9.2 to 11.5 by axis.", "Each charge's spin was chosen at a k-point that splits degenerate levels, and in PBEsol unless another came close there, so a higher one may be the true one. Only its likeliest places were calculated, so a lower one may have been missed. Only the nearest neighbours are listed, so longer bonds may be left out.", "The remaining notes are on the crystal's structure and ground state.", "The gap in r²SCAN is typically 20 to 30% too narrow, by our tests."], "caution": "Some of these results are doubtful; see the notes after them.", "structure": {"cell": {"a": 7.967, "b": 8.807, "c": 10.588, "beta": 94.86}, "sites": [["Ca", "4e", -0.0009, 0.2127, 0.1297], ["Ca", "4e", 0.4615, 0.236, 0.1468], ["Ga", "4e", 0.1749, 0.554, 0.1392], ["Ga", "4e", 0.2356, 0.059, 0.3698], ["Ga", "4e", 0.2898, 0.6096, 0.6177], ["Ga", "4e", 0.3011, 0.0951, 0.8907], ["O", "4e", 0.029, 0.5285, 0.825], ["O", "4e", 0.1362, 0.7426, 0.0702], ["O", "4e", 0.2085, 0.0703, 0.044], ["O", "4e", 0.2317, 0.2454, 0.2856], ["O", "4e", 0.2753, 0.0848, 0.5411], ["O", "4e", 0.2752, 0.587, 0.303], ["O", "4e", 0.3723, 0.5633, 0.7819], ["O", "4e", 0.4871, 0.6639, 0.5525]], "relaxed_in": "r²SCAN", "starting_structure": "a measured one from the Crystallography Open Database"}, "values": {"host_band_gap_eV": 4.88, "transition_levels": [{"charges": "+1/0", "above_valence_band_eV": 1.43, "below_conduction_band_eV": 3.46}, {"charges": "0/-2", "above_valence_band_eV": 2.89, "below_conduction_band_eV": 1.99}]}, "ground_state": {"method": "r²SCAN", "program": "our DFT code", "energy_above_hull_meV_per_atom": 1, "magnetic_order": "none"}, "notes_on_the_results": {"notes": ["VASP then ran HSE06 on five of the defect's structures and on the perfect cell, with the atoms held. Those are the states that were stable in r²SCAN or might become so, and the hybrid hasn't tested any other charge. The valence-band top is the perfect cell's highest level, moved by r²SCAN's step from its k-point to the true top, and the gap of 4.9 eV is HSE06's by our DFT code.", "As the Fermi level rises through the gap, the defect's charge goes from +1 to 0, then −2. (+1/0) lies 1.43 eV above the valence-band top and 3.46 eV below the conduction-band bottom. (0/−2) lies 2.89 eV above the valence-band top and 1.99 eV below the conduction-band bottom. It takes more than one electron at once (negative U), and there the charge −1 lies 0.11 eV higher.", "Counting from the valence-band top, the study from r²SCAN's energies, in the same gap, has (+2/+1) at 0.06 eV; (+1/0) at 1.38 eV; (0/−2) at 2.70 eV.", "At a charge of −2, it has 3 Ga at 1.98 to 2.21 Å and 1 Ca at 2.45 Å, and one O atom has moved 1.0 Å away from it. At a charge of 0, it has 1 O at 1.52 Å. At a charge of +1, with one unpaired electron and 94% of the atoms' spin on two O, it has 1 O at 1.36 Å, and one Ga atom has moved 0.8 Å away from it.", "At a charge of +1, HSE06 leaves a force of 1.4 eV/Å, net of any in the perfect cell, on an atom, so that state might gain up to some tenths of an eV by relaxing.", "HSE06 often makes so wide a gap too narrow, by a few tenths of an eV or, in the widest, by over 2 eV, so levels may lie further from one edge or both than is given, and one just inside the true gap may be missed.", "Another form of this crystal is 3 meV per atom lower, so this one may be unstable to a distortion that this supercell can't hold."]}, "run_times": {"this_property": ["Our DFT code, r²SCAN single point (56 atoms, 18 k-points): 14 s on 16 vCPUs (AMD EPYC).", "Our DFT code, HSE06 single point (56 atoms, 8 k-points): 2.6 min on 32 vCPUs (AMD EPYC).", "Our DFT code, r²SCAN single point with band energies (56 atoms, 36 k-points, bands at 4 k-points): 22 s on 16 vCPUs (AMD EPYC).", "Our DFT code, r²SCAN DFPT Γ-point phonons, permittivity and Born charges with their ground state (56 atoms, 18 k-points, further k-points of its own for the field's response): 12 min on 16 vCPUs (AMD EPYC).", "pydefect, finite-size charge corrections, 19 runs: 2 to 3 s each on 4 vCPUs (AMD EPYC), summing to 48 s.", "Its runs, timed or not, include those on the perfect crystal, and the semilocal search for the defect's structures."]}}